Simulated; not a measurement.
{"formula": "SrBiBSe4", "space_group": "C2/m", "property": "refractive index and optical absorption", "method": {"name": "r²SCAN+rVV10 by independent particles, moved to HSE06's gap, without excitons, local fields, phonons or spin–orbit coupling", "program": "dft", "known_error": "In our tests on 54 crystals with direct gaps over 1.2 eV, it missed the refractive index measured below the gap by 3% on average, while Abbe numbers were about a quarter too high, and absorption near the edge was often only half the measured."}, "notes": ["Local fields would lower the index and the absorption most for light polarised perpendicular to its layers. In our tests on four layered semiconductors, that index less the one within the layers was 0.2 to 0.6 too high, so a large birefringence may be half the real one, and a small one many times too small or of the wrong sign. If p, d or f levels of Bi form a band edge, spin–orbit coupling mixes them, which can brighten a weak or forbidden transition, though not one that parity forbids, and can shrink the spread between polarisations.", "The onsets share the error of HSE06's gap. In our tests on 56 compounds of Tl, Pb or Bi, HSE06 without spin–orbit coupling missed the measured gap by 0.5 eV on average, and was usually too wide.", "Coordinates of k are in the reciprocal axes of the conventional cell.", "The remaining notes are on the crystal's structure and ground state.", "Without spin–orbit coupling, the gap in r²SCAN+rVV10 of a compound of Pb, Bi or Po can be far wider than the real one, as it is in PbTe and Bi₂Te₃.", "With spin–orbit coupling a gap in r²SCAN+rVV10 is usually too narrow, so it needn't be nearer the real one than the gap without."], "caution": "Some of these results are doubtful; see the notes after them.", "values": {"refractive_index_at_long_wavelengths": 2.8, "electronic_permittivity": 7.86, "refractive_index_at_589_nm": 3.27, "refractive_index_at_589_nm_by_polarisation": {"at 42° from a": 2.76, "at 29° from c": 3.21, "along b": 3.76}, "birefringence_at_long_wavelengths": 0.512, "birefringence_at_589_nm": 0.996, "abbe_number": null, "onset_of_direct_absorption_at_1_per_μm_eV": 2.26, "onset_above_band_gap_eV": 0.54, "onset_of_direct_absorption_at_10_per_μm_eV": 2.56, "direct_absorption_at_589_nm_per_μm": 0.039, "efficiency_of_an_ideal_solar_cell_0.5_μm_thick_by_direct_absorption_percent": 12.7}, "structure": {"cell": {"a": 14.789, "b": 6.506, "c": 7.925, "beta": 102.87}, "sites": [["Sr", "4i", 0.1856, 0, 0.1725], ["Bi", "4i", 0.4595, 0, 0.2438], ["B", "4i", 0.1053, 0, 0.6549], ["Se", "4i", 0.03, 0, 0.8238], ["Se", "4i", 0.3375, 0, 0.9397], ["Se", "8j", 0.1428, 0.2561, 0.5686]], "relaxed_in": "r²SCAN+rVV10", "starting_structure": "a calculated one from the Open Quantum Materials Database"}, "ground_state": {"method": "r²SCAN+rVV10", "program": "dft", "energy_above_hull_meV_per_atom": 61, "magnetic_order": "none"}, "notes_on_the_results": {"notes": ["Every transition is moved up by 0.35 eV, which makes the least direct gap 1.93 eV, as in HSE06. The band gap in HSE06 is 1.72 eV, and without phonons nothing is absorbed between the two.", "The transition across r²SCAN+rVV10's least direct gap, at the zone-boundary point k = (1, 0, 0), is forbidden or nearly so: its Kane energy 2|p|²/m is under 0.01 eV. The first transition at that point whose mean Kane energy is 1 eV or more lies 0.54 eV higher.", "Direct absorption that is under 1 per μm, but can still matter in a thick piece, begins at the least direct gap of 1.93 eV.", "Some polarisation reaches 1 per μm at 2.22 eV, and at 2.45 eV all of them do, a spread of 0.23 eV. The first polarisation lies along b and the last at 46° from a, 90° apart.", "Up to 9 eV, the mean ε₂, smoothed by 0.1 eV, has a peak of 10 at 3.9 eV.", "Light of 589 nm lies above the direct gap, so the index there is the real part of a complex one, which we haven't tested and which can change fast with the wavelength. The mean index rises by 0.6794 from 656 to 486 nm, for an Abbe number of 3.3, which doesn't count, since the crystal absorbs at or near those wavelengths.", "Sunlight (AM1.5G) offers 22.0 mA/cm² above the band gap of 1.72 eV, of which a film 500 nm thick on a mirror, with no reflection at its front, absorbs 9.9 by direct transitions. With only the radiative loss of a perfect absorber with that gap, a film's efficiency would be 12.7%.", "Spin–orbit coupling, which is left out, narrows the least direct gap by 0.22 eV, and may move the onsets by as much. The absorption at 589 nm could then be much stronger."]}, "run_times": {"this_property": ["HSE06 single point with band energies (14 atoms, 48 k-points, bands at 5 k-points): 47 s on 16 vCPUs (AMD EPYC).", "r²SCAN+rVV10 single point with independent-particle optics (14 atoms, 50 k-points, 169 bands, k·p interpolation between the k-points): 1.9 min on 4 vCPUs (AMD EPYC).", "r²SCAN+rVV10 single point with independent-particle optics (14 atoms, 50 k-points, 1 k-point for the optics, 36 empty bands): 59 s on 4 vCPUs (AMD EPYC).", "Together these used 24 vCPU-minutes."]}}